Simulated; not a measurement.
{"formula": "Ca2ZnSnO5", "space_group": "Cmc2_1", "property": "relaxed structure and formation energy", "method": {"name": "r²SCAN", "program": "dft", "known_error": "On oxides and halides in our tests, it missed measured formation enthalpies by 0.07 eV per atom and volumes by 1% on average. Its competing phases and elements may have used any of our builds. Put on one zero, their energies agreed within 0.13 meV per atom in nine of ten, but about one magnetic run in fifty ended in another state."}, "notes": ["DFT took every step of the relaxation. No distortion of lower symmetry was looked for, except any that an order of spins or orbitals brings, so the crystal may be unstable against one.", "The values with spin–orbit coupling rest on a further run, with no atom moved. All the others leave it out.", "The hull is built from a list of measured and predicted phases of these elements, in the same method. Most of those were relaxed by a learned potential and then loosely by DFT, which in a few left the potential's cell as it was.", "A label such as Ca1 counts that element's sites, in the structure's order.", "The formation energy is relative to fcc Ca, hcp Zn, grey Sn and O₂ molecules.", "Our list of phases has no other structure of this formula, so none was compared.", "The gap in r²SCAN is typically 20 to 30% too narrow, by our tests."], "structure": {"cell": {"a": 3.209, "b": 13.548, "c": 10.451}, "sites": [["Ca", "4a", 0, 0.1138, 0], ["Ca", "4a", 0, 0.1216, 0.4506], ["Zn", "4a", 0, 0.4904, 0.2413], ["Sn", "4a", 0, 0.228, 0.7044], ["O", "4a", 0, 0.0773, 0.681], ["O", "4a", 0, 0.2747, 0.3356], ["O", "4a", 0, 0.2796, 0.0681], ["O", "4a", 0, 0.3748, 0.6699], ["O", "4a", 0, 0.4977, 0.9277]], "relaxed_in": "r²SCAN", "before_relaxation": {"source": "a calculated one from the Alexandria database", "space_group": "Cmc2_1", "cell": {"a": 3.251, "b": 13.605, "c": 10.839}, "sites": [["Ca", "4a", 0, 0.1145, 0], ["Ca", "4a", 0, 0.1212, 0.4683], ["Zn", "4a", 0, 0.4909, 0.2486], ["Sn", "4a", 0, 0.2353, 0.7102], ["O", "4a", 0, 0.0824, 0.6944], ["O", "4a", 0, 0.2628, 0.3385], ["O", "4a", 0, 0.2776, 0.0753], ["O", "4a", 0, 0.3805, 0.6607], ["O", "4a", 0, 0.4957, 0.9311]]}}, "values": {"formation_energy_eV_per_atom": -2.409, "energy_above_hull_meV_per_atom": 79, "cohesive_energy_eV_per_atom": 4.98, "band_gap_eV": 2.6, "gap_is_direct": true, "least_direct_gap_eV": 2.6, "density_g_per_cm3": 5.03, "volume_Å3_per_atom": 12.62, "magnetic_order": "none", "formation_energy_with_spin_orbit_eV_per_atom": -2.406, "band_gap_with_spin_orbit_eV": 2.6, "least_direct_gap_with_spin_orbit_eV": 2.6, "dimensions_of_bonding": 3, "is_polar": true, "nearest_neighbours_Å": {"Zn–O": 1.95, "Sn–O": 2.02, "Ca–O": 2.29}, "neighbours": {"Ca1": "7 O (5 at 2.36 to 2.40 and 2 at 2.79 Å) [1 more O at 3.21 Å]", "Ca2": "6 O at 2.29 to 2.48 Å", "Zn": "4 O (3 at 1.95 and 1 at 1.97 Å) [ZnO₄ tetrahedron]", "Sn": "6 O at 2.02 to 2.15 Å [SnO₆ octahedron, angles 82 to 99°]", "O1": "2 Zn at 1.95 Å, 1 Sn at 2.06 Å and 1 Ca at 2.48 Å", "O2": "2 Sn at 2.11 Å (99° apart) and 3 Ca (1 at 2.40 and 2 at 2.79 Å)", "O3": "2 Sn at 2.15 Å and 3 Ca (1 at 2.36 and 2 at 2.42 Å)", "O4": "1 Zn at 1.97 Å, 1 Sn at 2.02 Å (Zn–O–Sn 148°) and 2 Ca at 2.40 Å", "O5": "1 Zn at 1.95 Å and 4 Ca (2 at 2.29 and 2 at 2.37 Å)"}, "shortest_distances_of_other_pairs_Å": {"Ca–Sn": 3.02, "Ca–Ca": 3.21, "Zn–Zn": 3.21, "Sn–Sn": 3.21, "Ca–Zn": 3.24, "Zn–Sn": 3.39}, "lowest_mixture_of_other_formulas": [{"formula": "Ca2SnO4", "space_group": "Pbam", "share_of_atoms": 0.778, "formation_energy_eV_per_atom": -2.732, "structure_is_from": "the Materials Project"}, {"formula": "ZnO", "space_group": "P6_3mc", "share_of_atoms": 0.222, "formation_energy_eV_per_atom": -1.636, "structure_is_from": "the Materials Project"}], "energy_above_that_mixture_meV_per_atom": 79}, "notes_on_the_results": {"notes": ["Through its 7 O, Ca1 shares faces with 2 Ca, edges with 3 Ca and 3 Sn, and corners with 2 Ca, 4 Zn and 2 Sn. Through its 6 O, Ca2 shares a face with 1 Sn, edges with 5 Ca, and corners with 2 Ca (Ca–O–Ca 155°), 4 Zn and 4 Sn. Through its 4 O, Zn shares corners with 8 Ca, 2 Zn (Zn–O–Zn 111°) and 3 Sn. Through its 6 O, Sn shares a face with 1 Ca, edges with 3 Ca and 2 Sn, and corners with 6 Ca and 3 Zn.", "No moments survive from a start with parallel spins.", "The band gap is direct, at Γ."]}, "run_times": {"relaxation_and_ground_state": ["The learned potential PET-MAD, first guess at the structure, which DFT may not use (18 atoms): 17 s on 4 vCPUs (AMD EPYC).", "r²SCAN single point, 5 runs (18 atoms): from 10 s (24 k-points) to 41 s (81 k-points, spin-polarised) on 4 vCPUs (AMD EPYC), summing to 2.5 min.", "r²SCAN relaxation, 2 runs (18 atoms, 81 k-points): 11 s (6 steps) and 13 s (4 steps) on 16 vCPUs (AMD EPYC).", "r²SCAN relaxation (18 atoms, 24 k-points, 6 steps): 21 s on 4 vCPUs (AMD EPYC).", "r²SCAN single point with band energies (18 atoms, 81 k-points, bands at 69 k-points): 12 s on 16 vCPUs (AMD EPYC).", "r²SCAN single point with band energies (18 atoms, 81 k-points, bands at 4 k-points): 17 s on 4 vCPUs (AMD EPYC).", "r²SCAN+SOC single point with band energies (18 atoms, 24 k-points, bands at 9 k-points): 15 s on 16 vCPUs (AMD EPYC).", "Together these used 27 vCPU-minutes."]}}